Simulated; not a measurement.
{"formula": "NH4ZrSnF7", "space_group": "Pmna", "property": "spin–orbit splittings at the band edges", "method": {"name": "r²SCAN with spin–orbit coupling", "program": "dft", "known_error": "In our tests on 11 semiconductors with no atom heavier than tellurium, r²SCAN's split-off energies were typically 5% under the measured ones (in Carrier and Wei, arXiv:cond-mat/0403409), while its gaps are usually too narrow, and its spin splittings have had only one test against measurement (Sakano et al., arXiv:1205.3005)."}, "notes": ["The bands, and so the gap, were made self-consistent with spin–orbit coupling, with no atom moved.", "The crystal has an inversion, which with time reversal keeps every level twofold, so no band's spins are split.", "Coordinates of k are in the reciprocal axes of the conventional cell.", "The remaining notes are on the crystal's structure and ground state.", "The gap of a halide in r²SCAN is typically 25 to 35% too narrow, by our tests."], "structure": {"cell": {"a": 8.429, "b": 6.072, "c": 12.407}, "sites": [["N", "4g", 0.25, 0.2741, 0.25], ["H", "8i", 0.1566, 0.179, 0.2239], ["H", "8i", 0.213, 0.3729, 0.3115], ["Zr", "4h", 0, 0.251, 0.9173], ["Sn", "4h", 0, 0.2597, 0.5911], ["F", "4e", 0.1414, 0, 0], ["F", "4h", 0, -0.0021, 0.8092], ["F", "4h", 0, 0.3757, 0.073], ["F", "4h", 0, 0.3917, 0.4152], ["F", "4h", 0, 0.389, 0.76], ["F", "8i", 0.2338, 0.3428, 0.8963]], "relaxed_in": "r²SCAN", "starting_structure": "a measured one from the Crystallography Open Database"}, "values": {"r²SCAN_gap_without_the_coupling_eV": 4.33, "r²SCAN_gap_with_the_coupling_eV": 4.33, "valence_top_at": "Γ", "conduction_bottom_at": "near k = (0.33, 0.5, 0)", "valence_spin_splitting_meV": 0, "valence_spin_splitting_coefficient_α_eV_Å": 0, "conduction_spin_splitting_meV": 0, "conduction_spin_splitting_coefficient_α_eV_Å": 0}, "ground_state": {"method": "r²SCAN", "program": "dft", "energy_above_hull_meV_per_atom": 0, "magnetic_order": "none"}, "notes_on_the_results": {"notes": ["Without the coupling, neither edge is a threefold level that lies clear of the other bands, so no split-off energy is given."]}, "run_times": {"this_property": ["r²SCAN+SOC single point with band energies (56 atoms, 18 k-points, with a search for the band edges over many further k-points): 44 s on 16 vCPUs (Intel Xeon)."]}}